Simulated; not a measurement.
{"formula": "Sc5Ga3", "space_group": "P6_3/mcm", "property": "relaxed structure and ground state", "method": {"name": "r²SCAN", "program": "dft", "in_general": "The crystal is relaxed with density functional theory in a plane-wave PAW code, using r²SCAN, a meta-GGA functional, with spin. DFT starts from a learned potential's guess (PET-MAD or PET-OMat) where that lies near the starting structure, and from the starting structure too where the guess goes far. A few collinear magnetic orders are tried wherever a moment survives, and the relaxation keeps the starting symmetry unless such an order lowers it. All this is at 0 K, for perfectly ordered crystals, without zero-point energy, spin–orbit coupling, a Hubbard U or long-range dispersion forces."}, "structure": {"cell": {"a": 8.079, "c": 5.944}, "sites": [["Sc", "4d", "1/3", "2/3", 0], ["Sc", "6g", 0.2449, 0, 0.25], ["Ga", "6g", 0.6028, 0, 0.25]], "relaxed_in": "r²SCAN", "starting_structure": "a calculated one from the Materials Project", "before_relaxation": {"space_group": "P6_3/mcm", "cell": {"a": 8.092, "c": 5.948}, "sites": [["Sc", "4d", "1/3", "2/3", 0], ["Sc", "6g", 0.2447, 0, 0.25], ["Ga", "6g", 0.603, 0, 0.25]]}}, "values": {"volume_Å3_per_atom": 21.0, "density_g_per_cm3": 4.29, "formation_energy_eV_per_atom": -0.587, "cohesive_energy_eV_per_atom": 4.17, "band_gap_eV": 0.0, "magnetic_order": "none"}, "notes_on_the_results": {"notes": ["Relaxed Sc₅Ga₃: space group P6_3/mcm, 16 atoms in the primitive cell, 21.00 Å³ per atom, 4.29 g/cm³", "Neighbours: Sc1 has 6 Ga at 2.89 Å and 8 Sc (2 at 2.97 and 6 at 3.45 Å). Sc2 has 5 Ga (2 at 2.80, 1 at 2.89 and 2 at 3.22 Å) and 10 Sc (2 at 3.43, 4 at 3.45 and 4 at 3.57 Å). Ga has 9 Sc (2 at 2.80, 5 at 2.89 and 2 at 3.22 Å). The shortest Ga–Ga distance is 3.41 Å.", "Formation energy: −0.587 eV per atom, from hcp Sc (space group P6_3/mmc, ferromagnetic in r²SCAN, unlike the real metal; the moments lower it by about 40 meV per atom) and α-Ga (space group Cmce).", "Magnetism: no moments. No lower state came from starting with parallel or opposed spins. The first, coarse run had moments, which died in the relaxation.", "Band gap (r²SCAN): none, so it is a metal. The density of states at the Fermi level, averaged over about 0.1 eV, is 1.06 per eV per atom."]}, "run_times": {"this_calculation": ["The learned potential PET-MAD, first guess at the structure, which DFT may not use (16 atoms): 12 s on 4 vCPUs (Intel Xeon).", "r²SCAN single point, 9 runs (16 atoms): from 12 s (36 k-points, spin-polarised) to 52 s (150 k-points, spin-polarised, light settings) on 4 vCPUs (AMD EPYC), summing to 4.1 min.", "r²SCAN single point, 9 runs (spin-polarised, light settings): from 19 s (16 atoms, 150 k-points) to 81 s (32 atoms, 108 k-points) on 16 vCPUs (AMD EPYC), summing to 7.3 min.", "r²SCAN relaxation, 2 runs (16 atoms, 150 k-points, spin-polarised, 6 steps): 22 to 34 s each on 16 vCPUs (AMD EPYC).", "r²SCAN single point with band energies (16 atoms, 175 k-points, bands at 78 k-points): 15 s on 16 vCPUs (AMD EPYC).", "Together these used 2.5 vCPU-hours."]}}